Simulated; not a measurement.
{"series": "Splitting the dimer of TiZ4, in the gas", "what_changes": "the ligand Z", "about": "These values are gathered from the members' own records, and the series may have further members that aren't given here. A pair of members is compared in the methods that have both. The methods disagree on it if two put it in opposite orders, each by more than any stated margin, and it's otherwise too close to tell if one is within that margin. Signs are counted likewise. A percentage is null where the mean size is within the margin. Agreement between methods doesn't show that they're right.", "quantities": [{"quantity": "the reaction's enthalpy at 298 K, in kJ/mol", "methods_and_checks": ["Single points, in Gaussian bases, on PBE0-D3(BJ) structures, with shared vibrational and spin–orbit terms. CCSD(T) is in a triple-zeta basis, with MP2's correction to quadruple zeta. A member may never have been made. The check that follows covers only the members that are marked as within it. On 20 measured enthalpies of splitting dimers (halides of Li, Na, K, Al, Ga, In, Sn and Fe, and Al2Me6), ωB97M-V is off by a mean of 5 kJ/mol (3.1%), and passes the marks that were set beforehand."], "members": [{"member": "TiH4 (Z = H)", "note": "The dimer is bridged by 3 H. ωB97M-V's reaction energy is 49 kJ/mol below CCSD(T)'s 225 (both electronic), so the main value is unsure.", "ωB97M-V": 159.1, "PBE0-D3(BJ)": 193.4, "r²SCAN-D4": 192.9, "ωB97M(2)": 202.3, "CCSD(T)": 208.4}, {"member": "TiMe4 (Z = Me)", "note": "The dimer is bridged by 2 Me. ωB97M-V's reaction energy is 33 kJ/mol below CCSD(T)'s 50 (both electronic), so the main value is unsure.", "ωB97M-V": 2.6, "PBE0-D3(BJ)": 7.0, "r²SCAN-D4": 0.0, "ωB97M(2)": 25.8, "CCSD(T)": 35.4}, {"member": "TiEt4 (Z = Et)", "note": "The lowest dimer found is a loose pair, with no bonded bridge.", "ωB97M-V": 20.8, "PBE0-D3(BJ)": 24.4, "r²SCAN-D4": 18.5, "ωB97M(2)": 19.2}, {"member": "Ti(nPr)4 (Z = nPr, propyl)", "note": "The lowest dimer found is a loose pair, with no bonded bridge.", "ωB97M-V": 33.1, "PBE0-D3(BJ)": 34.5, "r²SCAN-D4": 29.6, "ωB97M(2)": 31.3}, {"member": "Ti(iPr)4 (Z = iPr, isopropyl)", "note": "The lowest dimer found is a loose pair, with no bonded bridge.", "ωB97M-V": 24.3, "PBE0-D3(BJ)": 24.6, "r²SCAN-D4": 18.8, "ωB97M(2)": 21.4}, {"member": "Ti(CF3)4 (Z = CF3, trifluoromethyl)", "note": "The dimer is bridged by 2 CF3. Without the double hybrid the functionals' values of the reaction energy still span 94 kJ/mol, and no CCSD(T) decides between them. Its own record has more doubts.", "ωB97M-V": 226.5, "PBE0-D3(BJ)": 132.5, "r²SCAN-D4": 219.6, "ωB97M(2)": 255.9}, {"member": "Ti(vinyl)4 (Z = vinyl, vinyl)", "note": "The dimer is bridged by 3 vinyl.", "ωB97M-V": 33.4, "PBE0-D3(BJ)": 41.0, "r²SCAN-D4": 30.1, "ωB97M(2)": 63.0}, {"member": "TiF4 (Z = F)", "note": "The dimer is bridged by 2 F.", "ωB97M-V": 33.1, "PBE0-D3(BJ)": 23.9, "r²SCAN-D4": 37.1, "ωB97M(2)": 37.6, "CCSD(T)": 47.5}, {"member": "TiCl4 (Z = Cl)", "note": "The lowest dimer found is a loose pair, with no bonded bridge.", "ωB97M-V": 11.5, "PBE0-D3(BJ)": 13.0, "r²SCAN-D4": 8.5, "ωB97M(2)": 11.1, "CCSD(T)": 11.6}, {"member": "TiBr4 (Z = Br)", "note": "The lowest dimer found is a loose pair, with no bonded bridge.", "ωB97M-V": 12.9, "PBE0-D3(BJ)": 17.0, "r²SCAN-D4": 8.8, "ωB97M(2)": 13.1, "CCSD(T)": 15.9}, {"member": "TiI4 (Z = I)", "note": "The lowest dimer found is a loose pair, with no bonded bridge.", "ωB97M-V": 20.8, "PBE0-D3(BJ)": 25.8, "r²SCAN-D4": 11.9, "ωB97M(2)": 21.9, "CCSD(T)": 24.2}, {"member": "Ti(NCO)4 (Z = NCO, isocyanato)", "note": "The dimer is bridged by 2 NCO.", "ωB97M-V": 48.5, "PBE0-D3(BJ)": 45.8, "r²SCAN-D4": 43.4, "ωB97M(2)": 66.3}, {"member": "Ti(NH2)4 (Z = NH2, amido)", "note": "The dimer is bridged by 3 NH2. ωB97M-V's reaction energy is 30 kJ/mol below CCSD(T)'s 143 (both electronic), so the main value is unsure.", "ωB97M-V": 98.6, "PBE0-D3(BJ)": 98.4, "r²SCAN-D4": 97.2, "ωB97M(2)": 118.5, "CCSD(T)": 128.3}, {"member": "Ti(NHMe)4 (Z = NHMe, methylamido)", "note": "The dimer is bridged by 3 NHMe.", "ωB97M-V": 110.0, "PBE0-D3(BJ)": 104.2, "r²SCAN-D4": 101.2, "ωB97M(2)": 130.6}, {"member": "Ti(NMe2)4 (Z = NMe2, dimethylamido)", "note": "The lowest dimer found is a loose pair, with no bonded bridge.", "ωB97M-V": 27.1, "PBE0-D3(BJ)": 26.8, "r²SCAN-D4": 23.5, "ωB97M(2)": 24.2}, {"member": "Ti(NEtMe)4 (Z = NEtMe, ethylmethylamido)", "note": "The lowest dimer found is a loose pair, with no bonded bridge.", "ωB97M-V": 35.8, "PBE0-D3(BJ)": 33.5, "r²SCAN-D4": 30.8, "ωB97M(2)": 31.7}, {"member": "Ti(OH)4 (Z = OH, hydroxo)", "note": "The dimer is bridged by 2 OH.", "ωB97M-V": 82.6, "PBE0-D3(BJ)": 76.6, "r²SCAN-D4": 83.5, "ωB97M(2)": 91.1, "CCSD(T)": 104.4}, {"member": "Ti(OMe)4 (Z = OMe, methoxo)", "note": "The dimer is bridged by 2 OMe.", "ωB97M-V": 106.8, "PBE0-D3(BJ)": 93.3, "r²SCAN-D4": 100.5, "ωB97M(2)": 115.2}, {"member": "Ti(OEt)4 (Z = OEt, ethoxo)", "note": "The dimer is bridged by 2 OEt.", "ωB97M-V": 121.8, "PBE0-D3(BJ)": 104.6, "r²SCAN-D4": 108.8, "ωB97M(2)": 127.7}, {"member": "Ti(OiPr)4 (Z = OiPr, isopropoxo)", "note": "The dimer is bridged by 2 OiPr.", "ωB97M-V": 98.0, "PBE0-D3(BJ)": 80.3, "r²SCAN-D4": 80.8, "ωB97M(2)": 99.6}, {"member": "Ti(SH)4 (Z = SH, sulfanyl)", "note": "The dimer is bridged by 3 SH.", "ωB97M-V": 83.9, "PBE0-D3(BJ)": 102.9, "r²SCAN-D4": 73.1, "ωB97M(2)": 102.1, "CCSD(T)": 98.3}, {"member": "Ti(SMe)4 (Z = SMe, methanethiolato)", "note": "The dimer is bridged by 3 SMe.", "ωB97M-V": 128.7, "PBE0-D3(BJ)": 147.7, "r²SCAN-D4": 113.7, "ωB97M(2)": 153.5}], "agreement": {"margin": 4.0, "all methods": {"on_each_member's_sign": {"agree": 21, "disagree": 0, "too_close_to_tell": 1}, "on_each_pair's_order": {"agree": 191, "disagree": 15, "too_close_to_tell": 25}}, "PBE0-D3(BJ) against ωB97M-V": {"on_each_member's_sign": {"agree": 21, "disagree": 0, "too_close_to_tell": 1}, "on_each_pair's_order": {"agree": 201, "disagree": 6, "too_close_to_tell": 24}, "mean_difference": -3.12, "mean_absolute_difference_as_percent_of_the_mean_size": 17.7, "mean_absolute_difference_in_changes_between_members_as_percent_of_their_mean_size": 32.8}, "r²SCAN-D4 against ωB97M-V": {"on_each_member's_sign": {"agree": 21, "disagree": 0, "too_close_to_tell": 1}, "on_each_pair's_order": {"agree": 212, "disagree": 0, "too_close_to_tell": 19}, "mean_difference": -3.98, "mean_absolute_difference_as_percent_of_the_mean_size": 10.9, "mean_absolute_difference_in_changes_between_members_as_percent_of_their_mean_size": 14.0}, "ωB97M(2) against ωB97M-V": {"on_each_member's_sign": {"agree": 21, "disagree": 0, "too_close_to_tell": 1}, "on_each_pair's_order": {"agree": 206, "disagree": 4, "too_close_to_tell": 21}, "mean_difference": 11.1, "mean_absolute_difference_as_percent_of_the_mean_size": 17.8, "mean_absolute_difference_in_changes_between_members_as_percent_of_their_mean_size": 24.1}, "CCSD(T) against ωB97M-V": {"on_each_member's_sign": {"agree": 8, "disagree": 0, "too_close_to_tell": 1}, "on_each_pair's_order": {"agree": 31, "disagree": 3, "too_close_to_tell": 2}, "mean_difference": 18.8, "mean_absolute_difference_as_percent_of_the_mean_size": 33.4, "mean_absolute_difference_in_changes_between_members_as_percent_of_their_mean_size": 31.7}}}]}